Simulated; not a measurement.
{"formula": "Ba6ZnMn2Cl6F12", "space_group": "P-3", "property": "electric field gradients and quadrupole couplings", "method": {"name": "r²SCAN+U (U = 1.7 eV on Mn)", "program": "dft", "known_error": "In our tests on 74 crystals, none a known magnet or with a U, 83 quadrupole couplings lay typically 10% from the measured ones, but small ones can be far off, and in four salts with nearly degenerate d orbitals Fe's Mössbauer splittings were mostly 1.6 to 3 times too large."}, "notes": ["The gradients are for atoms at rest. Vzz is the tensor's principal value of largest size. A coupling is the size of eQVzz/h, for the isotope's tabulated quadrupole moment Q (Stone, IAEA, INDC(NDS)-0833, 2021). A site's number counts its element's sites in the structure's order.", "The gradients are those of the magnetic state, whose order, uneven filling of the orbitals or slight distortion can give a site a gradient or an asymmetry that the structure's symmetry forbids. Where it makes a site's atoms differ, the largest is given. An NQR line leaves out the hyperfine field of that order, which would split it.", "The remaining notes are on the crystal's structure and ground state.", "In our tests on five chlorides and bromides, the gap in r²SCAN with a U was up to 1.5 eV too narrow. We have tested no fluoride, whose gap may be several eV too narrow.", "r²SCAN+U can choose the wrong magnetic order, or give one to a crystal that really has none."], "caution": "Some of these results are doubtful; see the notes after them.", "values": {"sites": {"Ba": {"Vzz_1e21_V_per_m2": -3.55, "asymmetry": 0.93, "isotope": "137Ba", "quadrupole_coupling_size_MHz": 20.3, "highest_NQR_line_MHz": 11.5}, "Zn": {"Vzz_1e21_V_per_m2": 0.27, "asymmetry": 0.0, "isotope": "67Zn", "quadrupole_coupling_size_MHz": 0.794, "highest_NQR_line_MHz": 0.238}, "Mn": {"Vzz_1e21_V_per_m2": -3.62, "asymmetry": 0.0, "isotope": "55Mn", "quadrupole_coupling_size_MHz": 28.9, "highest_NQR_line_MHz": 8.66}, "Cl": {"Vzz_1e21_V_per_m2": 7.3, "asymmetry": 0.27, "Vzz_axis": "towards a neighbouring Zn", "isotope": "35Cl", "quadrupole_coupling_size_MHz": 14.4, "highest_NQR_line_MHz": 7.3}, "F1": {"Vzz_1e21_V_per_m2": 2.53, "asymmetry": 0.36}, "F2": {"Vzz_1e21_V_per_m2": 2.53, "asymmetry": 0.39}}}, "structure": {"cell": {"a": 10.085, "c": 5.862}, "sites": [["Ba", "6g", 0.0918, 0.4037, 0.2522], ["Zn", "1a", 0, 0, 0], ["Mn", "2d", "1/3", "2/3", 0.7523], ["Cl", "6g", 0.0499, 0.225, 0.7651], ["F", "6g", 0.1604, 0.6398, 0.9873], ["F", "6g", 0.1614, 0.6439, 0.5144]], "relaxed_in": "r²SCAN+U (U = 1.7 eV on Mn)", "starting_structure": "a calculated one from the Materials Project"}, "ground_state": {"method": "r²SCAN+U", "program": "dft", "energy_above_hull_meV_per_atom": 0, "magnetic_order": "ferromagnetic", "kind_of_order_is_decided_in_this_method": false}, "notes_on_the_results": {"notes": ["By Löwdin's projections, Cl's p orbital along the axis of Vzz holds 1.81 electrons, and the two across it 1.86 each on average. These counts move charge from anions to cations, so they compare only between sites with like neighbours, and to about 0.03 electron. In our tests an imbalance of under 0.2 electron followed the gradient poorly.", "Where the asymmetry is near 1, Vzz's sign and axis say little.", "The remaining notes are on the crystal's structure and ground state.", "The magnetic order is undecided, since the lowest states are too close to rank with confidence.", "The gap depends on the order: in r²SCAN+U and on the same k-points, another state, with opposed spins and no net moment, has a gap that is 0.08 eV wider."]}, "run_times": {"this_property": ["r²SCAN+U single point with electric field gradients (27 atoms, 112 k-points, spin-polarised): 82 s on 16 vCPUs (Intel Xeon).", "r²SCAN+U single point (27 atoms, 112 k-points, spin-polarised): 94 s on 16 vCPUs (Intel Xeon).", "Together these used 47 vCPU-minutes."]}}